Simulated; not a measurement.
{"material": "amorphous La₂O₃", "defect": "Zr in place of La", "method": "These results are calculated by density functional theory, in the hybrid HSE06 unless a key names another functional. The film is modelled by 6 periodic cells, with no surface, which were chosen from 9 for a low energy and a wide gap. First the learned potential PET-MAD-S 1.6 quenched them from the melt at about 400 K/ps, with springs to keep hot anions from pairing. r²SCAN then aged each by keeping whichever of over 100 local disturbances lowered it, and r²SCAN+rVV10 relaxed it to zero stress. Plain r²SCAN then relaxed its atoms once more. Each site is a random La atom of a cell. The film only relaxes about the defect, and isn't melted or annealed with it, so an impurity that was there during growth may be bonded otherwise. Our plane-wave PAW DFT code relaxed each charge at fixed volume and spin, first in r²SCAN (500 eV) from distorted starts and from the neighbouring charges' structures, and then in HSE06 (450 eV) from the best of those, at Γ. Spin–orbit coupling and zero-point motion are left out. Charged cells have Kumagai and Oba's correction, and vertical levels that of Gake et al., both in our own code, with the film's dielectric constants from perturbation theory in r²SCAN, at Γ in one to three of its cells.", "known_error": "In our tests, mostly on vacancies, H and main-group guests in oxides and nitrides, a site's thermodynamic level in HSE06 moved by 0.05 eV in VASP at the same structures (root mean square), by 0.2 in a cell four times as large, and by 0.2 with 60% more starts, which moved a mean of six sites by 0.1. Most hardly moved, and a few by 1 eV or more. Those starts moved HSE06's vertical levels by 0.4 eV, and formation energies in both HSE06 and r²SCAN by 0.2, apart from two sites in Si₃N₄. Where we compared them, HSE06's gaps of such cells lay from about 1.5 eV under measured ones (SiO₂ and AlN) to about 1 over (Nb₂O₅), so whether a level near an edge is in a real film's gap isn't settled.", "check_against_measurements": "In HSE06, eleven vertical levels in amorphous oxides were 0.9 eV from measured absorption, photoemission and detrapping energies (root mean square), which misses our bar of 0.6, though an absorption also has the attraction that these leave out. The error in a change was 1.2 eV, against 2.1 for predicting none. HSE06's thermodynamic levels in two silicate glasses failed against redox potentials in melts: under 80% of pairs were in order, and changes were worse than predicting none. A melt compensates each charge and these cells don't, and the errors follow the defect's charge, by about 1 eV for each unit.", "definitions": "A level is the Fermi level at which two relaxed charges are equal in energy, whatever barrier lies between them. A vertical level keeps the atoms of its first charge, and has no attraction between electron and hole. Each method's edges are its own highest filled and lowest empty levels of the same cell with nothing added. They can be tail states, and they and the film's own traps can lie on the miscoordinated atoms that a fast quench leaves. U is the level at which a charge gains an electron less that at which it loses one. It is given only at sites where every carrier is on or beside the defect, and the spin on the Zr changes in both steps with no bond between anions made or broken, so its mean needn't be the difference of the mean levels. A carrier counts as spread if under about half of it lies in a sphere of 15 atoms' volume. So small a cell can't hold a shallow, hydrogen-like state. A state with no unpaired electron is spin-restricted. Each method has its own state of each charge, which is the lowest that it found, except that one with a spread carrier has to be 0.7 eV lower to count, and one with a carrier trapped elsewhere 0.5 eV. Charges that weren't tried can be lower, as the film itself can trap further carriers. A bond is any contact within 0.45 Å of the covalent radii's sum that no third atom bridges at over 80°. Formation energies have the Fermi level at the method's own valence edge, and exchange atoms with ω-Zr and double hcp La. They leave out what the glass itself gained, where undoing the defect shows a gain. If the Zr held all the change, its formal valence would be the charge plus 3. An atom's spin or share is that in its Voronoi cell.", "charges_tried": ["+1", "0", "−1"], "site": "3 of 6", "place_angstrom": [11.58, 7.22, 1.03], "bonds_of_the_La_that_was_there_in_r2scan": "O at 2.43, O at 2.47, O at 2.47, O at 2.48, O at 2.52, O at 2.57, O at 2.94 Å", "the_host_cells_atoms_by_number_of_bonds_in_r2scan": {"La": {"5": 4, "6": 26, "7": 11, "8": 1}, "O": {"3": 3, "4": 49, "5": 10, "6": 1}}, "structure_before_relaxing_made_from_the_r2scan_host": {"lattice_angstrom": [[12.016, 0.162, -0.108], [0.164, 12.496, -0.089], [-0.107, -0.09, 12.37]], "positions_angstrom": {"La1": [8.09, 1.04, 2.44], "La2": [10.42, 8.41, 5.29], "La3": [-0.1, 2.39, 2.33], "La4": [3.98, 11.62, 10.92], "La5": [6.99, 3.82, 8.95], "La6": [6.84, 1.63, 11.67], "La7": [10.46, 0.33, 5.22], "La8": [6.87, 6.96, 11.58], "La9": [8.24, 8.17, 2.29], "La10": [6.95, 2.65, 5.37], "La11": [9.88, 7.03, 9.17], "La12": [1.73, 8.96, 7.64], "La13": [0.61, 5.46, 6.5], "La14": [4.09, 5.59, 7.23], "La15": [5.44, 10.59, 2.0], "La16": [4.31, 4.54, 11.42], "La17": [10.5, 10.83, 1.85], "La18": [5.06, 8.24, 4.88], "La19": [2.74, 5.06, 3.24], "La20": [1.53, 2.1, 5.25], "La21": [10.28, 0.56, 11.14], "La22": [1.36, 2.12, 11.33], "La23": [0.82, 9.83, 11.17], "La24": [10.09, 4.97, 3.71], "La25": [1.81, 8.53, 3.94], "La26": [10.39, 3.1, 8.25], "La27": [7.29, 0.26, 8.06], "La28": [10.23, 10.38, 8.37], "La29": [7.69, 10.49, 11.68], "La30": [0.91, -0.04, 8.38], "La31": [6.61, 9.13, 8.41], "La32": [4.17, 1.62, 1.96], "La33": [3.94, 2.12, 8.11], "La34": [3.46, 7.8, 0.71], "La35": [1.84, 11.6, 1.88], "La36": [6.62, 4.45, 1.97], "La37": [7.77, 6.21, 6.21], "La38": [7.89, 10.69, 4.97], "La39": [4.38, 11.75, 5.57], "La40": [9.56, 4.2, 12.11], "La41": [1.01, 6.06, 10.17], "O42": [9.82, 9.05, 0.65], "O43": [1.26, 7.61, 11.94], "O44": [11.86, 8.51, 9.18], "O45": [8.92, 2.59, 10.29], "O46": [5.72, 7.41, 7.06], "O47": [6.34, 10.86, 6.94], "O48": [0.58, 9.56, 2.28], "O49": [10.22, 6.06, 5.81], "O50": [6.15, 2.35, 3.12], "O51": [3.91, 8.79, 2.81], "O52": [0.32, 0.38, 3.64], "O53": [2.62, 3.73, 6.58], "O54": [11.26, 2.4, 12.38], "O55": [11.62, 11.53, 9.78], "O56": [3.37, 6.47, 4.98], "O57": [8.02, 0.51, 4.67], "O58": [4.53, 4.22, 9.1], "O59": [2.13, 6.62, 8.14], "O60": [2.72, 0.95, 9.76], "O61": [5.93, 1.59, 9.54], "O62": [8.09, 8.43, 10.17], "O63": [5.25, 2.86, 0.33], "O64": [6.81, 4.64, 11.18], "O65": [5.87, 10.48, 10.16], "O66": [5.72, 10.38, 4.26], "O67": [11.59, 5.16, 8.44], "O68": [8.32, 2.35, 7.31], "O69": [7.88, 10.73, 2.4], "O70": [11.08, 4.86, 1.6], "O71": [0.34, 4.13, 4.52], "O72": [11.8, 1.82, 9.55], "O73": [8.12, 6.11, 1.14], "O74": [1.67, 6.81, 2.33], "O75": [3.26, 9.58, 5.79], "O76": [7.74, 4.77, 4.2], "O77": [6.17, 4.46, 6.73], "O78": [0.59, 7.74, 5.82], "O79": [8.89, 12.37, 12.69], "O80": [10.71, 6.13, 11.22], "O81": [5.46, 1.21, 6.56], "O82": [3.86, 12.18, 3.16], "O83": [8.54, 5.4, 8.36], "O84": [1.99, 4.29, 11.29], "O85": [2.57, 0.61, 6.73], "O86": [9.27, 11.73, 6.82], "O87": [14.35, 10.63, 9.37], "O88": [2.57, 0.74, 0.43], "O89": [5.75, -0.14, 0.42], "O90": [3.02, 10.16, 12.54], "O91": [4.43, 5.47, 1.65], "O92": [7.6, 8.12, 4.58], "O93": [12.02, 11.83, 0.25], "O94": [8.65, 11.66, 9.81], "O95": [4.6, 6.82, 11.29], "O96": [10.21, 10.54, 4.2], "O97": [9.96, 2.22, 3.42], "O98": [6.44, 8.77, 0.72], "O99": [10.35, 7.37, 3.17], "O100": [0.09, 10.6, 7.09], "O101": [2.34, 2.74, 2.95], "O102": [8.15, 2.97, 0.99], "O103": [11.69, 1.76, 6.62], "O104": [8.92, 8.48, 7.31], "Zr105": [11.58, 7.22, 1.03]}}, "gap_in_hse06_ev": 4.67, "gap_in_r2scan_ev": 3.67, "levels": [{"charges": "+1/0", "above_valence_edge_in_hse06_ev": 4.15, "below_conduction_edge_in_hse06_ev": 0.51, "above_valence_edge_in_r2scan_ev": 3.35, "notes_on_hse06": ["Here a carrier lies mainly on the film's atoms beyond the defect's first neighbours at charge 0, in a trap that the film has anyway or that the defect made."]}, {"charges": "0/−1", "above_valence_edge_in_hse06_ev": 4.46, "below_conduction_edge_in_hse06_ev": 0.2, "above_valence_edge_in_r2scan_ev": 3.66, "notes_on_hse06": ["Here a carrier lies mainly on the film's atoms beyond the defect's first neighbours at charge 0 and −1, in a trap that the film has anyway or that the defect made."]}], "states_in_hse06": [{"charge": "+1", "unpaired_electrons": 0, "lowest_of_the_charges_tried_at_fermi_levels": "below 4.15 eV", "formation_energy_in_r2scan_ev": -1.78, "correction_included_in_hse06_ev": -0.01, "bonds_of_the_added_Zr": "O at 2.05, O at 2.10, O at 2.17, O at 2.18, O at 2.21, O at 2.31 Å", "unpaired_electrons_tried_in_either_method": [0], "starts": {"HSE06": 1, "r²SCAN": 8}, "largest_force_ev_per_angstrom": 0.019, "relaxed_positions_of_atoms_that_moved_over_0.15_angstrom": {"La1": [8.43, 1.31, 2.39], "La3": [0.22, 2.51, 2.27], "La4": [4.02, 11.43, 10.74], "La7": [10.7, 0.02, 5.38], "La8": [6.72, 6.99, 11.56], "La19": [2.67, 5.19, 3.3], "La20": [1.52, 2.19, 5.38], "La29": [7.58, 10.56, 11.57], "La31": [6.74, 9.09, 8.25], "La32": [4.17, 1.73, 2.13], "La34": [3.31, 7.77, 0.75], "La38": [7.91, 10.82, 4.8], "O42": [10.32, 8.74, 0.73], "O43": [1.01, 7.6, 12.13], "O48": [0.65, 9.93, 2.69], "O50": [6.3, 2.31, 3.1], "O52": [0.38, 0.58, 3.68], "O53": [2.56, 3.77, 6.77], "O57": [8.38, 0.59, 4.58], "O65": [5.87, 10.41, 9.96], "O69": [8.0, 10.57, 2.28], "O70": [11.28, 5.13, 1.49], "O71": [0.44, 4.25, 4.52], "O74": [1.42, 6.9, 2.28], "O79": [8.75, 12.5, 12.6], "O80": [10.77, 6.24, 11.43], "O88": [2.07, 1.34, 0.96], "O89": [5.68, -0.35, 0.15], "O95": [4.42, 6.84, 11.35], "O97": [10.13, 2.66, 3.03], "O99": [10.49, 7.34, 3.02], "O100": [0.05, 10.76, 7.03], "O101": [2.65, 2.89, 3.36], "O102": [8.05, 3.08, 0.89]}}, {"charge": "0", "unpaired_electrons": 1, "carriers": "some trapped elsewhere in the film", "lowest_of_the_charges_tried_at_fermi_levels": "above 4.15 eV and below 4.46 eV", "formation_energy_in_r2scan_ev": 1.57, "bonds_of_the_added_Zr": "O at 2.05, O at 2.12, O at 2.16, O at 2.19, O at 2.22, O at 2.29 Å", "atoms_with_most_spin": [{"atom": "La18", "spin": 0.17, "from_the_added_atom_angstrom": 6.7, "bonds": "O at 2.32, O at 2.40, O at 2.42, O at 2.46, O at 2.56, O at 2.80 Å"}, {"atom": "La36", "spin": 0.14, "from_the_added_atom_angstrom": 5.8, "bonds": "O at 2.35, O at 2.36, O at 2.46, O at 2.52, O at 2.55, O at 2.83 Å"}, {"atom": "La19", "spin": 0.13, "from_the_added_atom_angstrom": 4.3, "bonds": "O at 2.28, O at 2.30, O at 2.36, O at 2.38, O at 2.83 Å"}], "unpaired_electrons_tried_in_either_method": [1], "starts": {"HSE06": 2, "r²SCAN": 13}, "largest_force_ev_per_angstrom": 0.03, "relaxed_positions_of_atoms_that_moved_over_0.15_angstrom": {"La1": [8.45, 1.33, 2.4], "La2": [10.28, 8.34, 5.28], "La3": [0.25, 2.52, 2.26], "La4": [4.03, 11.44, 10.74], "La7": [10.69, 0.02, 5.38], "La8": [6.7, 6.98, 11.57], "La17": [10.52, 10.67, 1.84], "La19": [2.8, 5.19, 3.32], "La20": [1.52, 2.18, 5.38], "La24": [10.23, 4.97, 3.66], "La29": [7.57, 10.56, 11.57], "La31": [6.74, 9.06, 8.24], "La32": [4.17, 1.72, 2.14], "La34": [3.29, 7.73, 0.75], "La37": [7.76, 6.06, 6.14], "La38": [7.89, 10.81, 4.78], "O42": [10.29, 8.72, 0.72], "O43": [0.99, 7.59, 12.14], "O48": [0.64, 9.87, 2.61], "O50": [6.3, 2.28, 3.09], "O52": [0.41, 0.56, 3.69], "O53": [2.6, 3.74, 6.77], "O56": [3.09, 6.58, 5.11], "O57": [8.38, 0.59, 4.58], "O65": [5.89, 10.44, 9.93], "O69": [7.99, 10.56, 2.29], "O70": [11.26, 5.12, 1.48], "O73": [7.96, 6.12, 1.14], "O74": [1.44, 6.84, 2.28], "O76": [7.91, 4.61, 4.23], "O78": [0.47, 7.84, 5.93], "O79": [8.73, 12.51, 12.6], "O80": [10.75, 6.23, 11.43], "O86": [9.21, 11.58, 6.77], "O88": [2.08, 1.31, 0.95], "O89": [5.68, -0.37, 0.15], "O91": [4.29, 5.49, 1.52], "O92": [7.82, 8.14, 4.56], "O95": [4.4, 6.85, 11.3], "O97": [10.18, 2.62, 3.04], "O99": [10.51, 7.35, 3.0], "O100": [0.05, 10.8, 7.04], "O101": [2.63, 2.9, 3.34], "O102": [8.04, 3.1, 0.93], "O104": [9.0, 8.41, 7.42]}}, {"charge": "−1", "unpaired_electrons": 0, "carriers": "some trapped elsewhere in the film", "lowest_of_the_charges_tried_at_fermi_levels": "above 4.46 eV", "formation_energy_in_r2scan_ev": 5.23, "correction_included_in_hse06_ev": 0.17, "bonds_of_the_added_Zr": "O at 2.04, O at 2.12, O at 2.17, O at 2.19, O at 2.23, O at 2.29 Å", "trapped_pairs": [{"what": "a pair of electrons", "mainly_on": [{"atom": "La19", "share": 0.14, "from_the_added_atom_angstrom": 4.3, "bonds": "O at 2.29, O at 2.30, O at 2.36, O at 2.42, O at 2.94 Å"}, {"atom": "La18", "share": 0.13, "from_the_added_atom_angstrom": 6.7, "bonds": "O at 2.33, O at 2.40, O at 2.42, O at 2.48, O at 2.65, O at 2.83 Å"}, {"atom": "La36", "share": 0.12, "from_the_added_atom_angstrom": 5.8, "bonds": "O at 2.35, O at 2.40, O at 2.48, O at 2.52, O at 2.56, O at 2.89 Å"}]}], "other_minima": [{"uncorrected_energy_over_this_in_hse06_ev": 0.03, "unpaired_electrons": 2}, {"uncorrected_energy_over_this_in_hse06_ev": 0.64, "unpaired_electrons": 2}], "unpaired_electrons_tried_in_either_method": [0, 2], "starts": {"HSE06": 4, "r²SCAN": 14}, "largest_force_ev_per_angstrom": 0.015, "relaxed_positions_of_atoms_that_moved_over_0.15_angstrom": {"La1": [8.48, 1.34, 2.4], "La2": [10.26, 8.36, 5.3], "La3": [0.26, 2.53, 2.27], "La4": [4.04, 11.44, 10.74], "La7": [10.69, 0.03, 5.39], "La8": [6.69, 6.97, 11.57], "La17": [10.52, 10.67, 1.83], "La19": [2.87, 5.19, 3.34], "La20": [1.52, 2.2, 5.4], "La24": [10.25, 4.98, 3.68], "La29": [7.58, 10.55, 11.57], "La31": [6.75, 9.06, 8.23], "La32": [4.17, 1.75, 2.18], "La34": [3.29, 7.72, 0.76], "La36": [6.54, 4.52, 2.11], "La37": [7.74, 6.05, 6.12], "La38": [7.89, 10.82, 4.77], "O42": [10.29, 8.72, 0.71], "O43": [1.0, 7.6, 12.13], "O48": [0.64, 9.86, 2.58], "O50": [6.34, 2.24, 3.06], "O52": [0.41, 0.56, 3.7], "O53": [2.59, 3.73, 6.79], "O56": [2.94, 6.6, 5.15], "O57": [8.38, 0.6, 4.59], "O63": [5.09, 2.77, 0.33], "O65": [5.89, 10.43, 9.93], "O69": [7.99, 10.55, 2.29], "O70": [11.26, 5.13, 1.48], "O73": [7.97, 6.12, 1.14], "O74": [1.45, 6.85, 2.28], "O76": [7.95, 4.58, 4.24], "O77": [6.24, 4.36, 6.81], "O78": [0.44, 7.89, 5.96], "O79": [8.74, 12.5, 12.6], "O80": [10.76, 6.23, 11.43], "O86": [9.21, 11.56, 6.77], "O88": [2.08, 1.31, 0.96], "O89": [5.7, -0.39, 0.14], "O91": [4.29, 5.48, 1.47], "O92": [7.84, 8.18, 4.58], "O95": [4.39, 6.85, 11.3], "O97": [10.2, 2.63, 3.06], "O99": [10.52, 7.36, 3.01], "O100": [0.05, 10.82, 7.05], "O101": [2.57, 2.92, 3.31], "O102": [8.05, 3.09, 0.92], "O104": [9.01, 8.43, 7.45]}}]}